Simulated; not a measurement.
{"formula": "V3GeC", "space_group": "Cmcm", "property": "surface energy and work function", "of": {"face": "(1 3 0)", "termination": "Ge, with 3 V at 0.26 Å beneath it as cut"}, "method": {"name": "r²SCAN on a slab", "program": "dft", "known_error": "In our r²SCAN tests, work functions were 0.2 eV too low on average and up to 0.7 (37 faces of 16 crystals), and five elements' mean surface energies within 21% of measurement; compounds' are untested."}, "notes": ["The surface stress is rough: in our test on one face of a metal, it went from 0.8 to 1.9 N/m with the mesh and the thickness.", "The cut breaks 34.0 V–V (2.69 to 3.06 Å), 15.1 V–Ge (2.53 to 2.96 Å) and 7.6 V–C (2.04 Å) bonds per nm², for the two new faces together.", "The slab is bare and stoichiometric. A learned potential (PET-OMat) chose its cut and starting positions, from which r²SCAN relaxed it. A reconstruction may have been missed, and no other thickness was tried."], "values": {"surface_energy_J_per_m2": 1.77, "work_function_eV": 4.53, "tensile_surface_stress_averaged_over_directions_N_per_m": 2.8, "outer_atoms_move_out_from_slab_middle_A": {"Ge": 0.11}}, "structure": {"cell": {"a": 3.058, "b": 9.949, "c": 7.819}, "sites": [["V", "4c", 0, 0.0413, 0.25], ["V", "8f", 0, 0.3702, 0.0484], ["Ge", "4c", 0, 0.7438, 0.25], ["C", "4a", 0, 0, 0]], "relaxed_in": "r²SCAN", "starting_structure": "a calculated one from the Materials Project", "slab": {"atoms": 50, "thickness_A": 11.2, "surface_cell": {"a": 6.77, "b": 7.82, "gamma": 90.0}}}, "ground_state": {"method": "r²SCAN", "program": "dft", "energy_above_hull_meV_per_atom": 0, "magnetic_order": "none"}, "run_times": {"this_property": ["The learned potential PET-OMat, first guess at the structure, which DFT may not use (10 atoms): 7 s on 4 vCPUs (Intel Xeon).", "The learned potential PET-OMat, screening and relaxations of candidate slabs, 3 runs (at most 112 atoms): from 35 s (1 face) to 3.2 min (13 faces) on 16 vCPUs (Intel Xeon), summing to 4.5 min.", "r²SCAN relaxation in a fixed cell, 5 runs (cell with vacuum): from 38 s (30 atoms, 60 k-points, 5 steps) to 2.3 min (60 atoms, 30 k-points, 6 steps) on 16 vCPUs, summing to 5.8 min.", "r²SCAN single point, 9 runs: from 18 s (10 atoms, 1,624 k-points) to 2.0 min (60 atoms, 63 k-points, cell with vacuum) on 16 vCPUs (AMD EPYC), summing to 6.8 min.", "Together these used 4.6 vCPU-hours.", "These runs were for 5 cuts of its faces together."]}}